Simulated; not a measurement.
{"series": "Core levels of the products of the adsorption of W(CO)6 on the metals, nitrides and oxides that meet in selective deposition", "what_changes": "the surface", "about": "These values are gathered from the members' own records, and the series may have further members that aren't given here. A pair of members is compared in the methods that have both. The methods disagree on it if two put it in opposite orders, each by more than any stated margin, and it's otherwise too close to tell if one is within that margin. Signs are counted likewise. A percentage is null where the mean size is within the margin. Agreement between methods doesn't show that they're right.", "quantities": [{"quantity": "W 4f7/2 binding energy from the Fermi level, in eV", "methods_and_checks": ["Plane-wave PAW DFT in VASP 6.6.1, as the difference of total energies with and without a core hole, corrected on a surface for the hole's periodic images. Each functional takes the same structure, which r²SCAN+rVV10 in our DFT code relaxed, mostly from a learned potential's proposal. Each element's binding energies are tied to one measured line, so the functionals' agreement on their size shows little, and it's their changes between members that test them. The runs have a frozen core, and on our test molecules r²SCAN's 2p shifts of Al, Si, P and S were on average 6 to 7% larger than all-electron PySCF's, by up to 0.6 eV, and some metals' were off by as large a share or more. A small shift whose initial- and final-state parts nearly cancel can be off by a larger one. A member with unlike atoms of an element gives the sort that its note names. Unless the quantity names an element, that atom can be of another element from one member to the next, as the one that binds comes first. Outside metals each face has its own zero, its vacuum level, so a change of binding energy between faces includes that of their potentials, and spectra wouldn't show it as it stands. Members can differ in their site and coverage, and their own records have the known errors."], "members": [{"member": "bare Cu(111)", "note": "4f7/2 of W in C5O5W, bonded to 5 C, and to 3 Cu of the surface; its sort is unchecked against measurements", "r²SCAN": 31.21, "RPBE": 31.23, "PBEsol": 31.17}, {"member": "bare Co(0001)", "note": "4f7/2 of W in C5O5W, bonded to 5 C, and to 3 Co of the surface; its sort is unchecked against measurements", "r²SCAN": 30.96, "RPBE": 30.98, "PBEsol": 30.95}, {"member": "bare Ru(0001)", "note": "4f7/2 of W in C5O5W, bonded to 5 C, and to 3 Ru of the surface; its sort is unchecked against measurements", "r²SCAN": 31.07, "RPBE": 31.09, "PBEsol": 31.06}, {"member": "Ru(0001), with a quarter layer of O in hcp hollows (2×2)", "note": "4f7/2 of W in C5O5W, bonded to 5 C, and to 3 Ru of the surface; its sort is unchecked against measurements", "r²SCAN": 31.06, "RPBE": 31.08, "PBEsol": 31.06}, {"member": "Mo(110), with half a layer of O in threefold hollows (2×1)", "note": "4f7/2 of W in C5O5W, bonded to 5 C, and to O of the surface; its sort is unchecked against measurements", "r²SCAN": 31.5, "RPBE": 31.5, "PBEsol": 31.45}, {"member": "bare W(110)", "note": "4f7/2 of W in C5O5W, bonded to 5 C, and to 3 W of the surface; its sort is unchecked against measurements", "r²SCAN": 31.1, "RPBE": 31.13, "PBEsol": 31.1}], "agreement": {"margin": 0.1, "all methods": {"on_each_member's_sign": {"agree": 6, "disagree": 0}, "on_each_pair's_order": {"agree": 10, "disagree": 0, "too_close_to_tell": 5}}, "RPBE against r²SCAN": {"on_each_member's_sign": {"agree": 6, "disagree": 0}, "on_each_pair's_order": {"agree": 10, "disagree": 0, "too_close_to_tell": 5}, "mean_difference": 0.0183, "mean_absolute_difference_as_percent_of_the_mean_size": 0.1, "mean_absolute_difference_in_changes_between_members_as_percent_of_their_mean_size": 4.7}, "PBEsol against r²SCAN": {"on_each_member's_sign": {"agree": 6, "disagree": 0}, "on_each_pair's_order": {"agree": 10, "disagree": 0, "too_close_to_tell": 5}, "mean_difference": -0.0183, "mean_absolute_difference_as_percent_of_the_mean_size": 0.1, "mean_absolute_difference_in_changes_between_members_as_percent_of_their_mean_size": 11.6}}}, {"quantity": "C 1s binding energy from the Fermi level, in eV", "methods_and_checks": ["Plane-wave PAW DFT in VASP 6.6.1, as the difference of total energies with and without a core hole, corrected on a surface for the hole's periodic images. Each functional takes the same structure, which r²SCAN+rVV10 in our DFT code relaxed, mostly from a learned potential's proposal. Each element's binding energies are tied to one measured line, so the functionals' agreement on their size shows little, and it's their changes between members that test them. The runs have a frozen core, and on our test molecules r²SCAN's 2p shifts of Al, Si, P and S were on average 6 to 7% larger than all-electron PySCF's, by up to 0.6 eV, and some metals' were off by as large a share or more. A small shift whose initial- and final-state parts nearly cancel can be off by a larger one. A member with unlike atoms of an element gives the sort that its note names. Unless the quantity names an element, that atom can be of another element from one member to the next, as the one that binds comes first. Outside metals each face has its own zero, its vacuum level, so a change of binding energy between faces includes that of their potentials, and spectra wouldn't show it as it stands. Members can differ in their site and coverage, and their own records have the known errors."], "members": [{"member": "bare Cu(111)", "note": "1s of C in CO, bonded to O, and to 3 Cu of the surface; its sort is unchecked against measurements", "r²SCAN": 285.61, "RPBE": 285.51, "PBEsol": 285.75}, {"member": "bare Co(0001)", "note": "1s of C in C5O5W, bonded to O and W, and to 3 Co of the surface; its sort is unchecked against measurements", "r²SCAN": 285.23, "RPBE": 285.21, "PBEsol": 285.42}, {"member": "bare Ru(0001)", "note": "1s of C in CO, bonded to O, and to 3 Ru of the surface; its sort is unchecked against measurements", "r²SCAN": 285.07, "RPBE": 285.03, "PBEsol": 285.23}, {"member": "Ru(0001), with a quarter layer of O in hcp hollows (2×2)", "note": "1s of C in C5O5W, bonded to O and W, and to 3 Ru of the surface; its sort is unchecked against measurements", "r²SCAN": 285.38, "RPBE": 285.35, "PBEsol": 285.57}, {"member": "Mo(110), with half a layer of O in threefold hollows (2×1)", "note": "1s of C in CO, bonded to O, and to 3 Mo of the surface; its sort is unchecked against measurements", "r²SCAN": 285.12, "RPBE": 285.03, "PBEsol": 285.25}, {"member": "bare W(110)", "note": "1s of C in C5O5W, bonded to O and W, and to 3 W of the surface; the mean of 1 at 284.32 and 1 at 284.79 in r²SCAN; its sort is unchecked against measurements", "r²SCAN": 284.55, "RPBE": 284.6, "PBEsol": 284.82}], "agreement": {"margin": 0.1, "all methods": {"on_each_member's_sign": {"agree": 6, "disagree": 0}, "on_each_pair's_order": {"agree": 14, "disagree": 0, "too_close_to_tell": 1}}, "RPBE against r²SCAN": {"on_each_member's_sign": {"agree": 6, "disagree": 0}, "on_each_pair's_order": {"agree": 14, "disagree": 0, "too_close_to_tell": 1}, "mean_difference": -0.0383, "mean_absolute_difference_as_percent_of_the_mean_size": 0.0, "mean_absolute_difference_in_changes_between_members_as_percent_of_their_mean_size": 15.3}, "PBEsol against r²SCAN": {"on_each_member's_sign": {"agree": 6, "disagree": 0}, "on_each_pair's_order": {"agree": 14, "disagree": 0, "too_close_to_tell": 1}, "mean_difference": 0.18, "mean_absolute_difference_as_percent_of_the_mean_size": 0.1, "mean_absolute_difference_in_changes_between_members_as_percent_of_their_mean_size": 13.9}}}, {"quantity": "O 1s binding energy from the Fermi level, in eV", "methods_and_checks": ["Plane-wave PAW DFT in VASP 6.6.1, as the difference of total energies with and without a core hole, corrected on a surface for the hole's periodic images. Each functional takes the same structure, which r²SCAN+rVV10 in our DFT code relaxed, mostly from a learned potential's proposal. Each element's binding energies are tied to one measured line, so the functionals' agreement on their size shows little, and it's their changes between members that test them. The runs have a frozen core, and on our test molecules r²SCAN's 2p shifts of Al, Si, P and S were on average 6 to 7% larger than all-electron PySCF's, by up to 0.6 eV, and some metals' were off by as large a share or more. A small shift whose initial- and final-state parts nearly cancel can be off by a larger one. A member with unlike atoms of an element gives the sort that its note names. Unless the quantity names an element, that atom can be of another element from one member to the next, as the one that binds comes first. Outside metals each face has its own zero, its vacuum level, so a change of binding energy between faces includes that of their potentials, and spectra wouldn't show it as it stands. Members can differ in their site and coverage, and their own records have the known errors."], "members": [{"member": "bare Cu(111)", "note": "1s of O in CO, bonded to C; its sort is unchecked against measurements", "r²SCAN": 531.36, "RPBE": 531.33, "PBEsol": 531.44}, {"member": "bare Co(0001)", "note": "1s of O in C5O5W, bonded to C, and to Co of the surface; the mean of 1 at 530.86 and 1 at 531.38 in r²SCAN; its sort is unchecked against measurements", "r²SCAN": 531.12, "RPBE": 531.12, "PBEsol": 531.24}, {"member": "bare Ru(0001)", "note": "1s of O in C5O5W, bonded to C, and to Ru of the surface; the mean of 1 at 530.61 and 1 at 531.31 in r²SCAN; its sort is unchecked against measurements", "r²SCAN": 530.96, "RPBE": 530.96, "PBEsol": 531.1}, {"member": "Ru(0001), with a quarter layer of O in hcp hollows (2×2)", "note": "1s of O in C5O5W, bonded to C, and to Ru of the surface; its sort is unchecked against measurements", "r²SCAN": 531.33, "RPBE": 531.33, "PBEsol": 531.47}, {"member": "Mo(110), with half a layer of O in threefold hollows (2×1)", "note": "1s of O in C5O5W, bonded to C, and to Mo of the surface; its sort is unchecked against measurements", "r²SCAN": 532.33, "RPBE": 532.24, "PBEsol": 532.36}, {"member": "bare W(110)", "note": "1s of O in C5O5W, bonded to C, and to 2 W of the surface; its sort is unchecked against measurements", "r²SCAN": 531.32, "RPBE": 531.39, "PBEsol": 531.57}], "agreement": {"margin": 0.1, "all methods": {"on_each_member's_sign": {"agree": 6, "disagree": 0}, "on_each_pair's_order": {"agree": 12, "disagree": 0, "too_close_to_tell": 3}}, "RPBE against r²SCAN": {"on_each_member's_sign": {"agree": 6, "disagree": 0}, "on_each_pair's_order": {"agree": 12, "disagree": 0, "too_close_to_tell": 3}, "mean_difference": -0.00833, "mean_absolute_difference_as_percent_of_the_mean_size": 0.0, "mean_absolute_difference_in_changes_between_members_as_percent_of_their_mean_size": 11.7}, "PBEsol against r²SCAN": {"on_each_member's_sign": {"agree": 6, "disagree": 0}, "on_each_pair's_order": {"agree": 12, "disagree": 0, "too_close_to_tell": 3}, "mean_difference": 0.127, "mean_absolute_difference_as_percent_of_the_mean_size": 0.0, "mean_absolute_difference_in_changes_between_members_as_percent_of_their_mean_size": 17.2}}}, {"quantity": "shift from the substrate's own line, of a surface atom that the species has changed, in eV", "methods_and_checks": ["Plane-wave PAW DFT in VASP 6.6.1, as the difference of total energies with and without a core hole, corrected on a surface for the hole's periodic images. Each functional takes the same structure, which r²SCAN+rVV10 in our DFT code relaxed, mostly from a learned potential's proposal. Each element's binding energies are tied to one measured line, so the functionals' agreement on their size shows little, and it's their changes between members that test them. The runs have a frozen core, and on our test molecules r²SCAN's 2p shifts of Al, Si, P and S were on average 6 to 7% larger than all-electron PySCF's, by up to 0.6 eV, and some metals' were off by as large a share or more. A small shift whose initial- and final-state parts nearly cancel can be off by a larger one. A member with unlike atoms of an element gives the sort that its note names. Unless the quantity names an element, that atom can be of another element from one member to the next, as the one that binds comes first. Outside metals each face has its own zero, its vacuum level, so a change of binding energy between faces includes that of their potentials, and spectra wouldn't show it as it stands. Members can differ in their site and coverage, and their own records have the known errors."], "members": [{"member": "bare Cu(111)", "note": "2p3/2 of surface Cu bonded to 9 Cu, and to C of the species; its sort is unchecked against measurements", "r²SCAN": 0.21, "RPBE": 0.2, "PBEsol": 0.2}, {"member": "bare Co(0001)", "note": "2p3/2 of surface Co bonded to 9 Co, and to C of the species; its own record has a doubt; its sort is unchecked against measurements", "r²SCAN": -0.21, "RPBE": -0.2, "PBEsol": -0.21}, {"member": "bare Ru(0001)", "note": "3d5/2 of surface Ru bonded to 9 Ru, and to 2 C of the species; its sort is unchecked against measurements", "r²SCAN": -0.27, "RPBE": -0.25, "PBEsol": -0.25}, {"member": "Ru(0001), with a quarter layer of O in hcp hollows (2×2)", "note": "3d5/2 of surface Ru bonded to 9 Ru, and to C of the species; its sort is unchecked against measurements", "r²SCAN": -0.19, "RPBE": -0.18, "PBEsol": -0.19}, {"member": "Mo(110), with half a layer of O in threefold hollows (2×1)", "note": "3d5/2 of surface Mo bonded to O and 10 Mo, and to C of the species; its sort is unchecked against measurements", "r²SCAN": 0.16, "RPBE": 0.12, "PBEsol": 0.11}, {"member": "bare W(110)", "note": "4f7/2 of surface W bonded to 10 W, and to C and W of the species; its sort is unchecked against measurements", "r²SCAN": -0.06, "RPBE": -0.07, "PBEsol": -0.07}, {"member": "β-Si₃N₄(0001) with 6.0 NH₂ and 6.0 NH per nm²", "note": "2p3/2 of surface Si bonded to 3 N, and to O of the species; its sort is unchecked against measurements", "r²SCAN": 0.68, "HSE06": 0.7, "PBEsol": 0.64}], "agreement": {"margin": 0.1, "all methods": {"on_each_member's_sign": {"agree": 6, "disagree": 0, "too_close_to_tell": 1}, "on_each_pair's_order": {"agree": 17, "disagree": 0, "too_close_to_tell": 4}}, "PBEsol against r²SCAN": {"on_each_member's_sign": {"agree": 6, "disagree": 0, "too_close_to_tell": 1}, "on_each_pair's_order": {"agree": 17, "disagree": 0, "too_close_to_tell": 4}, "mean_difference": -0.0129, "mean_absolute_difference_as_percent_of_the_mean_size": 7.3, "mean_absolute_difference_in_changes_between_members_as_percent_of_their_mean_size": 7.4}, "RPBE against r²SCAN": {"on_each_member's_sign": {"agree": 5, "disagree": 0, "too_close_to_tell": 1}, "on_each_pair's_order": {"agree": 11, "disagree": 0, "too_close_to_tell": 4}, "mean_difference": -0.00333, "mean_absolute_difference_as_percent_of_the_mean_size": 9.1, "mean_absolute_difference_in_changes_between_members_as_percent_of_their_mean_size": 10.4}}}]}